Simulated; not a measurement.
{"formula": "Fe6AlSn", "space_group": "P4/mmm", "property": "magnetocrystalline anisotropy and orbital moments", "method": {"name": "r²SCAN with spin–orbit coupling, in the projected form, by second variation, summed by tetrahedra, without the spins' canting", "program": "dft", "known_error": "On 20 ferromagnetic metals in our tests, given their measured structures and orders, it had the measured easy direction for 16 and the anisotropy constant within a factor of two for 10, but another order can reverse its sign. r²SCAN has no unique form for spins that can tilt. On 60 random magnets with small cells, in the DFT code but with smearing, older PAW data and coarser k-meshes, the spin–orbit part in its multicollinear form, which we trust less, differed from the projected form's by a median of 21%, and had the other sign for 6."}, "notes": ["The anisotropy field is 2K/M, the magnetic hardness is √(K/μ₀M²), and the bound on the energy product is for a coercivity as large as that field.", "The anisotropy is for 0 K, and includes the dipolar energy. We haven't tested the orbital moments against measurements.", "An element's sites are numbered as they come in the structure.", "The remaining notes are on the crystal's structure and ground state.", "r²SCAN puts the magnetic metals Cr, Fe and Co too low in energy beside many of their compounds, so one that has been made can seem unstable, most of all where that element is among its competing phases. r²SCAN puts grey tin, the reference for Sn, about 0.1 eV per atom too far below white tin, the metal (against the real difference in Mehl et al., arXiv:2010.07168). So a metal's formation energy can be about 0.1 eV too high for each Sn atom, as our fit to measured intermetallics also finds, with a wide scatter. That changes its energy above the hull only where elemental Sn is a competing phase.", "r²SCAN can give a metal moments that are too large, or that the real one lacks, and can choose the wrong order."], "caution": "The crystal's structure or ground state is in some doubt; see the notes after the results.", "values": {"anisotropy_constant_MJ_per_m3": 1.43, "anisotropy_energy_meV_per_magnetic_atom": 0.15, "easy_axis": "c", "direction_is_clear_of_the_k_point_error": true, "anisotropy_field_T": 2.1, "magnetic_hardness_parameter": 0.78, "bound_on_the_energy_product_kJ_per_m3": 586, "spin_magnetisation_T": 1.72, "orbital_moments_μB": {"spins along c": {"Fe1": 0.065, "Fe2": 0.05, "Fe3": 0.078, "Al": -0.002, "Sn": 0.005}, "spins along a": {"Fe1": 0.053, "Fe2": 0.047, "Fe3": 0.064, "Al": -0.003, "Sn": 0.002}}}, "structure": {"cell": {"a": 3.92, "c": 6.76}, "sites": [["Fe", "1a", 0, 0, 0], ["Fe", "1d", 0.5, 0.5, 0.5], ["Fe", "4i", 0, 0.5, 0.2638], ["Al", "1b", 0, 0, 0.5], ["Sn", "1c", 0.5, 0.5, 0]], "relaxed_in": "r²SCAN", "starting_structure": "a calculated one from the Open Quantum Materials Database"}, "ground_state": {"method": "r²SCAN", "program": "dft", "energy_above_hull_meV_per_atom": 86, "magnetic_order": "ferromagnetic"}, "notes_on_the_results": {"notes": ["Spin–orbit coupling is added to the collinear state by second variation. In r²SCAN the spin moments within atomic spheres are Fe1 2.74, Fe2 2.69, Fe3 2.69, Al −0.12, Sn −0.08 μB.", "The easy axis is c. Spins at right angles to it, along a, cost 0.155 meV per magnetic atom more, so K = 1.43 MJ/m³, to within about 0.02 from the k-points and how they are summed.", "In meV per magnetic atom, the energy along a less that along c is made of +0.155 from spin–orbit coupling in second variation with smearing, +0.001 from removing the smearing and −0.001 from the dipolar fields between the atoms (without a sample's shape). Half the change in each element's spin–orbit energy is Fe +0.157, Al +0.000, Sn −0.004. That splits what two elements cause together equally between them, and would add up to the first part if second order were exact.", "Orbital moments are means over a site's atoms, projected on orthogonalised (Löwdin) atomic orbitals, in second variation, and positive where parallel to the atom's spin.", "The dipolar part is summed over the spin density of the run without spin–orbit coupling. It leaves out each atom's field on itself, taking an atom to be all the points that lie nearest to it. With touching spheres as the atoms, it would be +0.000 meV per magnetic atom, in place of −0.001.", "In its projected form, r²SCAN sees the spin density only along the direction that is being tested, so a tilt of the spins away from that direction has no exchange field. Symmetry lets the spins cant when they lie along some of these directions. The projected form leaves out the energy of that canting, which can exceed the whole anisotropy, and reverse its sign.", "The finest k-mesh has 3,456 points. The directions' energies are summed on it by tetrahedra, which have no smearing but converge more slowly with the k-mesh. The density, the spin and orbital moments and the elements' shares have a Gaussian smearing of 0.1 eV. The PAW data and the cutoff, of 561 eV, are the defaults of the DFT code.", "The remaining notes are on the crystal's structure and ground state.", "The crystal's relaxation moved far from the starting structure."]}, "run_times": {"this_property": ["r²SCAN single point (8 atoms, 432 k-points, spin-polarised): 21 s on 4 vCPUs (Intel Xeon).", "NumPy and SciPy, dipolar sum over the spin density: 4 s on 4 vCPUs (Intel Xeon).", "r²SCAN single point with force-theorem magnetic anisotropy, continued from the converged state (8 atoms, 432 k-points, 3,456-point k-mesh for the non-self-consistent bands, spin-polarised): 3.3 min on 4 vCPUs (Intel Xeon).", "Together these used 15 vCPU-minutes."]}}